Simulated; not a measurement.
{"formula": "HfPd2", "space_group": "I4/mmm", "property": "relaxed structure and formation energy", "method": {"name": "r²SCAN", "program": "dft", "known_error": "On alloys and other crystals with few anions or none in our tests, it missed measured formation enthalpies by 0.05 eV per atom and volumes by 1.5% on average. Its competing phases and elements may have used any of our builds. Put on one zero, their energies agreed within 0.13 meV per atom in nine of ten, but about one magnetic run in fifty ended in another state."}, "notes": ["A learned potential took the relaxation's first steps, and DFT finished it. No distortion of lower symmetry was looked for, except any that an order of spins or orbitals brings, so the crystal may be unstable against one.", "The values with spin–orbit coupling rest on a further run, with no atom moved. All the others leave it out.", "The hull is built from a list of measured and predicted phases of these elements, in the same method. Most of those were relaxed by a learned potential and then loosely by DFT, which in a few left the potential's cell as it was.", "In our tests the cohesive energies of 22 transition metals missed by 0.4 eV per atom on average, and a compound carries its elements' errors in proportion.", "The states at the Fermi level are averaged over about 0.1 eV.", "The formation energy is relative to hcp Hf and fcc Pd (ferromagnetic in r²SCAN, unlike the real metal; the moments lower that metal by about 10 meV per Pd atom).", "Our list of phases has no other structure of this formula, so none was compared.", "The relaxed crystal is itself among the listed phases, one from the Materials Project."], "values": {"formation_energy_eV_per_atom": -0.816, "energy_above_hull_meV_per_atom": 9, "cohesive_energy_eV_per_atom": 5.67, "band_gap_eV": 0.0, "states_at_fermi_level_per_eV_per_atom": 0.58, "unenhanced_sommerfeld_coefficient_mJ_per_K2_per_mol_of_atoms": 1.38, "density_g_per_cm3": 12.87, "volume_Å3_per_atom": 16.83, "magnetic_order": "none", "formation_energy_with_spin_orbit_eV_per_atom": -0.817, "band_gap_with_spin_orbit_eV": 0.0, "states_at_fermi_level_with_spin_orbit_per_eV_per_atom": 0.59, "dimensions_of_bonding": 3, "is_polar": false, "nearest_neighbours_Å": {"Hf–Pd": 2.79}, "neighbours": {"Hf": "10 Pd (8 at 2.79 and 2 at 2.95 Å) and 4 Hf at 3.40 Å", "Pd": "5 Hf (4 at 2.79 and 1 at 2.95 Å) and 5 Pd (1 at 2.81 and 4 at 2.86 Å)"}, "lowest_mixture_of_other_formulas": [{"formula": "Hf3Pd5", "space_group": "P4/mmm", "share_of_atoms": 0.667, "formation_energy_eV_per_atom": -0.797, "structure_is_by_analogy": true}, {"formula": "HfPd3", "space_group": "P6_3/mmc", "share_of_atoms": 0.333, "formation_energy_eV_per_atom": -0.881, "structure_is_from": "the Materials Project"}], "energy_above_that_mixture_meV_per_atom": 9}, "structure": {"cell": {"a": 3.405, "c": 8.713}, "sites": [["Hf", "2a", 0, 0, 0], ["Pd", "4e", 0, 0, 0.3387]], "relaxed_in": "r²SCAN", "before_relaxation": {"source": "a calculated one from the Materials Project", "space_group": "I4/mmm", "cell": {"a": 3.399, "c": 8.714}, "sites": [["Hf", "2a", 0, 0, 0], ["Pd", "4e", 0, 0, 0.339]]}}, "notes_on_the_results": {"notes": ["No lower state came from starting with parallel or opposed spins."]}, "run_times": {"relaxation_and_ground_state": ["The learned potential PET-MAD, first guess at the structure, which DFT may not use (3 atoms): 10 s on 4 vCPUs (Intel Xeon).", "r²SCAN single point, 8 runs: from 3 s (3 atoms, 600 k-points, spin-polarised, light settings) to 13 s (6 atoms, 300 k-points, spin-polarised, light settings) on 4 vCPUs, summing to 68 s.", "r²SCAN relaxation, 2 runs (3 atoms): 9 s (864 k-points, 5 steps) and 25 s (4,000 k-points, 4 steps) on 4 vCPUs (Intel Xeon 6975P-C).", "r²SCAN single point with band energies (3 atoms, 864 k-points, bands at 348 k-points): 7 s on 4 vCPUs (Intel Xeon 6975P-C).", "r²SCAN single point with density of states (3 atoms, 3,087 k-points): 13 s on 4 vCPUs (Intel Xeon 6975P-C).", "r²SCAN+SOC single point with density of states (3 atoms, 3,087 k-points): 25 s on 4 vCPUs (Intel Xeon 6975P-C).", "Together these used 10 vCPU-minutes."]}}